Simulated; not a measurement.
{"series": "The ions of Mo(O)X, in the gas", "what_changes": "the ligand X", "about": "These values are gathered from the members' own records, and the series may have further members that aren't given here. A pair of members is compared in the methods that have both. The methods disagree on it if two put it in opposite orders, each by more than any stated margin, and it's otherwise too close to tell if one is within that margin. Signs are counted likewise. A percentage is null where the mean size is within the margin. Agreement between methods doesn't show that they're right.", "quantities": [{"quantity": "the vertical ionisation energy, in eV", "methods_and_checks": ["Single points in PySCF, in a triple-zeta basis with diffuse functions (quadruple zeta for CCSD(T)), on ωB97X-D3(BJ) structures, with a shared spin–orbit shift and, unless the value is vertical, zero-point energy. A member may never have been made. The check that follows covers only the members that are marked as within it. On 24 measured vertical ionisation energies of transition metals' compounds (d⁰ and d¹⁰ halides and oxides, metallocenes and two carbonyls), ωB97M-V is off by a mean of 0.22 eV (2.3%), which passes the limit of 5% that was set beforehand, as do its trends."], "members": [{"member": "Mo(O)H (X = H)", "ωB97M-V": 8.03, "PBE0-D3(BJ)": 8.14, "r²SCAN-D4": 8.19, "B2GP-PLYP-D3(BJ)": 7.98, "CCSD(T)": 7.98}, {"member": "Mo(O)Me (X = Me)", "ωB97M-V": 7.69, "PBE0-D3(BJ)": 7.77, "r²SCAN-D4": 7.8, "B2GP-PLYP-D3(BJ)": 7.63, "CCSD(T)": 7.7}, {"member": "Mo(O)Et (X = Et)", "ωB97M-V": 7.24, "PBE0-D3(BJ)": 7.33, "r²SCAN-D4": 7.4, "B2GP-PLYP-D3(BJ)": 7.2, "CCSD(T)": 7.3}, {"member": "MoOF (X = F)", "ωB97M-V": 8.54, "PBE0-D3(BJ)": 8.68, "r²SCAN-D4": 8.73, "B2GP-PLYP-D3(BJ)": 8.52, "CCSD(T)": 8.61}, {"member": "MoOCl (X = Cl)", "ωB97M-V": 8.44, "PBE0-D3(BJ)": 8.52, "r²SCAN-D4": 8.55, "B2GP-PLYP-D3(BJ)": 8.36, "CCSD(T)": 8.47}, {"member": "MoOBr (X = Br)", "ωB97M-V": 8.35, "PBE0-D3(BJ)": 8.39, "r²SCAN-D4": 8.42, "B2GP-PLYP-D3(BJ)": 8.23, "CCSD(T)": 8.35}, {"member": "MoO(NH2) (X = NH2, amido)", "ωB97M-V": 7.66, "PBE0-D3(BJ)": 7.76, "r²SCAN-D4": 7.82, "B2GP-PLYP-D3(BJ)": 7.58, "CCSD(T)": 7.72}, {"member": "MoO(NMe2) (X = NMe2, dimethylamido)", "ωB97M-V": 7.22, "PBE0-D3(BJ)": 7.28, "r²SCAN-D4": 7.33, "B2GP-PLYP-D3(BJ)": 7.14, "CCSD(T)": 7.27}, {"member": "MoO(OH) (X = OH, hydroxo)", "ωB97M-V": 7.99, "PBE0-D3(BJ)": 8.11, "r²SCAN-D4": 8.17, "B2GP-PLYP-D3(BJ)": 7.93, "CCSD(T)": 8.06}, {"member": "MoO(OMe) (X = OMe, methoxo)", "ωB97M-V": 7.76, "PBE0-D3(BJ)": 7.84, "r²SCAN-D4": 7.89, "B2GP-PLYP-D3(BJ)": 7.66, "CCSD(T)": 7.81}, {"member": "MoO(OEt) (X = OEt, ethoxo)", "ωB97M-V": 7.66, "PBE0-D3(BJ)": 7.74, "r²SCAN-D4": 7.77, "B2GP-PLYP-D3(BJ)": 7.55, "CCSD(T)": 7.71}, {"member": "MoO(acac) (X = acac, acetylacetonato)", "note": "The quartet of MoO(acac) lies too close to its doublet to be sure of its spin.", "ωB97M-V": 6.55, "PBE0-D3(BJ)": 6.54, "r²SCAN-D4": 6.57, "B2GP-PLYP-D3(BJ)": 6.5}, {"member": "MoO(Me-amd) (X = Me-amd, N,N'-dimethylacetamidinato)", "ωB97M-V": 6.6, "PBE0-D3(BJ)": 6.64, "r²SCAN-D4": 6.69, "B2GP-PLYP-D3(BJ)": 6.51, "CCSD(T)": 6.64}], "agreement": {"margin": 0.05, "all methods": {"on_each_member's_sign": {"agree": 13, "disagree": 0}, "on_each_pair's_order": {"agree": 71, "disagree": 0, "too_close_to_tell": 7}}, "PBE0-D3(BJ) against ωB97M-V": {"on_each_member's_sign": {"agree": 13, "disagree": 0}, "on_each_pair's_order": {"agree": 72, "disagree": 0, "too_close_to_tell": 6}, "mean_difference": 0.0777, "mean_absolute_difference_as_percent_of_the_mean_size": 1.0, "mean_absolute_difference_in_changes_between_members_as_percent_of_their_mean_size": 6.0}, "r²SCAN-D4 against ωB97M-V": {"on_each_member's_sign": {"agree": 13, "disagree": 0}, "on_each_pair's_order": {"agree": 72, "disagree": 0, "too_close_to_tell": 6}, "mean_difference": 0.123, "mean_absolute_difference_as_percent_of_the_mean_size": 1.6, "mean_absolute_difference_in_changes_between_members_as_percent_of_their_mean_size": 7.4}, "B2GP-PLYP-D3(BJ) against ωB97M-V": {"on_each_member's_sign": {"agree": 13, "disagree": 0}, "on_each_pair's_order": {"agree": 71, "disagree": 0, "too_close_to_tell": 7}, "mean_difference": -0.0723, "mean_absolute_difference_as_percent_of_the_mean_size": 0.9, "mean_absolute_difference_in_changes_between_members_as_percent_of_their_mean_size": 4.6}, "CCSD(T) against ωB97M-V": {"on_each_member's_sign": {"agree": 12, "disagree": 0}, "on_each_pair's_order": {"agree": 61, "disagree": 0, "too_close_to_tell": 5}, "mean_difference": 0.0367, "mean_absolute_difference_as_percent_of_the_mean_size": 0.6, "mean_absolute_difference_in_changes_between_members_as_percent_of_their_mean_size": 5.8}}}, {"quantity": "the adiabatic ionisation energy, in eV", "methods_and_checks": ["Single points in PySCF, in a triple-zeta basis with diffuse functions (quadruple zeta for CCSD(T)), on ωB97X-D3(BJ) structures, with a shared spin–orbit shift and, unless the value is vertical, zero-point energy. A member may never have been made. Each ion has the lowest form that any start reached. Other isomers weren't searched for, and may lie lower. The check that follows covers only the members that are marked as within it. On 23 measured adiabatic ionisation energies of transition metals' compounds (small oxides, carbonyls, Cp compounds and three monofluorides), ωB97M-V is off by a mean of 0.22 eV (2.9%), which passes the limit of 5% that was set beforehand, as do its trends."], "members": [{"member": "Mo(O)H (X = H)", "ωB97M-V": 7.86, "PBE0-D3(BJ)": 7.96, "r²SCAN-D4": 8.02, "B2GP-PLYP-D3(BJ)": 7.78, "CCSD(T)": 7.83}, {"member": "Mo(O)Me (X = Me)", "ωB97M-V": 7.52, "PBE0-D3(BJ)": 7.57, "r²SCAN-D4": 7.59, "B2GP-PLYP-D3(BJ)": 7.43, "CCSD(T)": 7.52}, {"member": "Mo(O)Et (X = Et)", "note": "Mo(O)Et⁺ has 1 new Mo–H contact at a bonding distance (1.86 Å). So this value isn't comparable with an intact ion's. The methods disagree on the spin of Mo(O)Et⁺: the triplet is lower in PBE0-D3(BJ) and r²SCAN-D4, by up to 0.12 eV. The relaxed Mo(O)Et⁺ is taken as the singlet in every method.", "ωB97M-V": 7.03, "PBE0-D3(BJ)": 7.31, "r²SCAN-D4": 7.34, "B2GP-PLYP-D3(BJ)": 7.05, "CCSD(T)": 7.15}, {"member": "MoOF (X = F)", "ωB97M-V": 8.39, "PBE0-D3(BJ)": 8.53, "r²SCAN-D4": 8.61, "B2GP-PLYP-D3(BJ)": 8.42, "CCSD(T)": 8.54}, {"member": "MoOCl (X = Cl)", "ωB97M-V": 8.26, "PBE0-D3(BJ)": 8.33, "r²SCAN-D4": 8.37, "B2GP-PLYP-D3(BJ)": 8.21, "CCSD(T)": 8.35}, {"member": "MoOBr (X = Br)", "ωB97M-V": 8.17, "PBE0-D3(BJ)": 8.21, "r²SCAN-D4": 8.24, "B2GP-PLYP-D3(BJ)": 8.08, "CCSD(T)": 8.23}, {"member": "MoO(NH2) (X = NH2, amido)", "ωB97M-V": 7.54, "PBE0-D3(BJ)": 7.64, "r²SCAN-D4": 7.72, "B2GP-PLYP-D3(BJ)": 7.52, "CCSD(T)": 7.66}, {"member": "MoO(NMe2) (X = NMe2, dimethylamido)", "ωB97M-V": 7.11, "PBE0-D3(BJ)": 7.19, "r²SCAN-D4": 7.26, "B2GP-PLYP-D3(BJ)": 7.06, "CCSD(T)": 7.22}, {"member": "MoO(OH) (X = OH, hydroxo)", "ωB97M-V": 7.86, "PBE0-D3(BJ)": 7.98, "r²SCAN-D4": 8.07, "B2GP-PLYP-D3(BJ)": 7.86, "CCSD(T)": 8.0}, {"member": "MoO(OMe) (X = OMe, methoxo)", "ωB97M-V": 7.61, "PBE0-D3(BJ)": 7.71, "r²SCAN-D4": 7.75, "B2GP-PLYP-D3(BJ)": 7.56, "CCSD(T)": 7.72}, {"member": "MoO(OEt) (X = OEt, ethoxo)", "ωB97M-V": 7.52, "PBE0-D3(BJ)": 7.6, "r²SCAN-D4": 7.64, "B2GP-PLYP-D3(BJ)": 7.46, "CCSD(T)": 7.62}, {"member": "MoO(acac) (X = acac, acetylacetonato)", "note": "The quartet of MoO(acac) lies too close to its doublet to be sure of its spin.", "ωB97M-V": 6.46, "PBE0-D3(BJ)": 6.46, "r²SCAN-D4": 6.5, "B2GP-PLYP-D3(BJ)": 6.46}, {"member": "MoO(Me-amd) (X = Me-amd, N,N'-dimethylacetamidinato)", "ωB97M-V": 6.23, "PBE0-D3(BJ)": 6.38, "r²SCAN-D4": 6.46, "B2GP-PLYP-D3(BJ)": 6.16, "CCSD(T)": 6.31}], "agreement": {"margin": 0.05, "all methods": {"on_each_member's_sign": {"agree": 13, "disagree": 0}, "on_each_pair's_order": {"agree": 71, "disagree": 1, "too_close_to_tell": 6}}, "PBE0-D3(BJ) against ωB97M-V": {"on_each_member's_sign": {"agree": 13, "disagree": 0}, "on_each_pair's_order": {"agree": 73, "disagree": 1, "too_close_to_tell": 4}, "mean_difference": 0.101, "mean_absolute_difference_as_percent_of_the_mean_size": 1.3, "mean_absolute_difference_in_changes_between_members_as_percent_of_their_mean_size": 9.5}, "r²SCAN-D4 against ωB97M-V": {"on_each_member's_sign": {"agree": 13, "disagree": 0}, "on_each_pair's_order": {"agree": 71, "disagree": 1, "too_close_to_tell": 6}, "mean_difference": 0.155, "mean_absolute_difference_as_percent_of_the_mean_size": 2.1, "mean_absolute_difference_in_changes_between_members_as_percent_of_their_mean_size": 11.7}, "B2GP-PLYP-D3(BJ) against ωB97M-V": {"on_each_member's_sign": {"agree": 13, "disagree": 0}, "on_each_pair's_order": {"agree": 72, "disagree": 0, "too_close_to_tell": 6}, "mean_difference": -0.0392, "mean_absolute_difference_as_percent_of_the_mean_size": 0.6, "mean_absolute_difference_in_changes_between_members_as_percent_of_their_mean_size": 6.4}, "CCSD(T) against ωB97M-V": {"on_each_member's_sign": {"agree": 12, "disagree": 0}, "on_each_pair's_order": {"agree": 62, "disagree": 0, "too_close_to_tell": 4}, "mean_difference": 0.0875, "mean_absolute_difference_as_percent_of_the_mean_size": 1.2, "mean_absolute_difference_in_changes_between_members_as_percent_of_their_mean_size": 8.7}}}, {"quantity": "the adiabatic electron affinity, in eV", "methods_and_checks": ["Single points in PySCF, in a triple-zeta basis with diffuse functions (quadruple zeta for CCSD(T)), on ωB97X-D3(BJ) structures, with a shared spin–orbit shift and, unless the value is vertical, zero-point energy. A member may never have been made. Each ion has the lowest form that any start reached. Other isomers weren't searched for, and may lie lower. The check that follows covers only the members that are marked as within it. On 36 measured adiabatic electron affinities of transition metals' compounds (mostly oxides and carbonyls, with only two halides), ωB97M-V is off by a mean of 0.20 eV (9.8%), which passes the limit of 12% that was set beforehand, as do its trends."], "members": [{"member": "Mo(O)H (X = H)", "note": "The triplet of Mo(O)H⁻ lies too close to its quintet to be sure of its spin.", "ωB97M-V": 1.19, "PBE0-D3(BJ)": 1.21, "r²SCAN-D4": 1.28, "B2GP-PLYP-D3(BJ)": 1.08, "CCSD(T)": 1.19}, {"member": "Mo(O)Me (X = Me)", "note": "The methods disagree on the spin of Mo(O)Me⁻: the quintet is lower in PBE0-D3(BJ) and r²SCAN-D4, by up to 0.16 eV. The relaxed Mo(O)Me⁻ is taken as the triplet in every method. In the reference determinant of B2GP-PLYP-D3(BJ), Mo(O)Me⁻ is a mixture of spins (⟨S²⟩ is 2.21, against 2.00 for a pure triplet), which makes B2GP-PLYP-D3(BJ) less sure.", "ωB97M-V": 1.08, "PBE0-D3(BJ)": 0.88, "r²SCAN-D4": 0.87, "B2GP-PLYP-D3(BJ)": 0.98, "CCSD(T)": 1.14}, {"member": "Mo(O)Et (X = Et)", "note": "The methods disagree on the spin of Mo(O)Et⁻: the quintet is lower in PBE0-D3(BJ) and r²SCAN-D4, by up to 0.18 eV. The relaxed Mo(O)Et⁻ is taken as the triplet in every method. In the reference determinant of B2GP-PLYP-D3(BJ), Mo(O)Et⁻ is a mixture of spins (⟨S²⟩ is 2.22, against 2.00 for a pure triplet), which makes B2GP-PLYP-D3(BJ) less sure.", "ωB97M-V": 1.03, "PBE0-D3(BJ)": 0.81, "r²SCAN-D4": 0.77, "B2GP-PLYP-D3(BJ)": 0.93, "CCSD(T)": 1.08}, {"member": "MoOF (X = F)", "ωB97M-V": 1.38, "PBE0-D3(BJ)": 1.13, "r²SCAN-D4": 1.09, "B2GP-PLYP-D3(BJ)": 1.29, "CCSD(T)": 1.36}, {"member": "MoOCl (X = Cl)", "note": "The methods disagree on the spin of MoOCl⁻: the quintet is lower in PBE0-D3(BJ) and r²SCAN-D4, by up to 0.12 eV. The relaxed MoOCl⁻ is taken as the triplet in every method.", "ωB97M-V": 1.53, "PBE0-D3(BJ)": 1.29, "r²SCAN-D4": 1.26, "B2GP-PLYP-D3(BJ)": 1.45, "CCSD(T)": 1.51}, {"member": "MoOBr (X = Br)", "note": "The methods disagree on the spin of MoOBr⁻: the quintet is lower in PBE0-D3(BJ) and r²SCAN-D4, by up to 0.18 eV. The relaxed MoOBr⁻ is taken as the triplet in every method.", "ωB97M-V": 1.56, "PBE0-D3(BJ)": 1.33, "r²SCAN-D4": 1.3, "B2GP-PLYP-D3(BJ)": 1.49, "CCSD(T)": 1.55}, {"member": "MoO(NH2) (X = NH2, amido)", "note": "In the reference determinant of B2GP-PLYP-D3(BJ), MoO(NH2)⁻ is a mixture of spins (⟨S²⟩ is 2.26, against 2.00 for a pure triplet), which makes B2GP-PLYP-D3(BJ) less sure.", "ωB97M-V": 0.94, "PBE0-D3(BJ)": 0.71, "r²SCAN-D4": 0.65, "B2GP-PLYP-D3(BJ)": 0.82, "CCSD(T)": 0.95}, {"member": "MoO(NMe2) (X = NMe2, dimethylamido)", "note": "In the reference determinant of B2GP-PLYP-D3(BJ), MoO(NMe2)⁻ is a mixture of spins (⟨S²⟩ is 2.22, against 2.00 for a pure triplet), which makes B2GP-PLYP-D3(BJ) less sure.", "ωB97M-V": 0.85, "PBE0-D3(BJ)": 0.62, "r²SCAN-D4": 0.58, "B2GP-PLYP-D3(BJ)": 0.72, "CCSD(T)": 0.85}, {"member": "MoO(OH) (X = OH, hydroxo)", "ωB97M-V": 1.07, "PBE0-D3(BJ)": 0.82, "r²SCAN-D4": 0.77, "B2GP-PLYP-D3(BJ)": 0.97, "CCSD(T)": 1.06}, {"member": "MoO(OMe) (X = OMe, methoxo)", "ωB97M-V": 1.05, "PBE0-D3(BJ)": 0.79, "r²SCAN-D4": 0.73, "B2GP-PLYP-D3(BJ)": 0.94, "CCSD(T)": 1.03}, {"member": "MoO(OEt) (X = OEt, ethoxo)", "ωB97M-V": 1.04, "PBE0-D3(BJ)": 0.79, "r²SCAN-D4": 0.74, "B2GP-PLYP-D3(BJ)": 0.92, "CCSD(T)": 1.02}, {"member": "MoO(acac) (X = acac, acetylacetonato)", "note": "The quartet of MoO(acac) lies too close to its doublet to be sure of its spin. In ωB97M-V, MoO(acac)⁻ is a mixture of spins (⟨S²⟩ is 0.64, against 0.00 for a pure singlet), and no energy is corrected for that.", "ωB97M-V": 0.97, "PBE0-D3(BJ)": 0.98, "r²SCAN-D4": 1.1, "B2GP-PLYP-D3(BJ)": 0.82}, {"member": "MoO(Me-amd) (X = Me-amd, N,N'-dimethylacetamidinato)", "note": "The methods disagree on the spin of MoO(Me-amd)⁻: the singlet is lower in r²SCAN-D4 and B2GP-PLYP-D3(BJ), by up to 0.22 eV. The relaxed MoO(Me-amd)⁻ is taken as the triplet in every method. In the reference determinant of CCSD(T), MoO(Me-amd)⁻ is a mixture of spins (⟨S²⟩ is 2.45, against 2.00 for a pure triplet), which makes CCSD(T) and B2GP-PLYP-D3(BJ) less sure.", "ωB97M-V": 0.33, "PBE0-D3(BJ)": 0.23, "r²SCAN-D4": 0.25, "B2GP-PLYP-D3(BJ)": 0.18, "CCSD(T)": 0.37}], "agreement": {"margin": 0.05, "all methods": {"on_each_member's_sign": {"agree": 13, "disagree": 0}, "on_each_pair's_order": {"agree": 56, "disagree": 6, "too_close_to_tell": 16}}, "PBE0-D3(BJ) against ωB97M-V": {"on_each_member's_sign": {"agree": 13, "disagree": 0}, "on_each_pair's_order": {"agree": 60, "disagree": 6, "too_close_to_tell": 12}, "mean_difference": -0.187, "mean_absolute_difference_as_percent_of_the_mean_size": 17.8, "mean_absolute_difference_in_changes_between_members_as_percent_of_their_mean_size": 28.3}, "r²SCAN-D4 against ωB97M-V": {"on_each_member's_sign": {"agree": 13, "disagree": 0}, "on_each_pair's_order": {"agree": 57, "disagree": 6, "too_close_to_tell": 15}, "mean_difference": -0.202, "mean_absolute_difference_as_percent_of_the_mean_size": 21.9, "mean_absolute_difference_in_changes_between_members_as_percent_of_their_mean_size": 43.8}, "B2GP-PLYP-D3(BJ) against ωB97M-V": {"on_each_member's_sign": {"agree": 13, "disagree": 0}, "on_each_pair's_order": {"agree": 66, "disagree": 0, "too_close_to_tell": 12}, "mean_difference": -0.11, "mean_absolute_difference_as_percent_of_the_mean_size": 10.2, "mean_absolute_difference_in_changes_between_members_as_percent_of_their_mean_size": 8.3}, "CCSD(T) against ωB97M-V": {"on_each_member's_sign": {"agree": 12, "disagree": 0}, "on_each_pair's_order": {"agree": 54, "disagree": 0, "too_close_to_tell": 12}, "mean_difference": 0.005, "mean_absolute_difference_as_percent_of_the_mean_size": 2.0, "mean_absolute_difference_in_changes_between_members_as_percent_of_their_mean_size": 9.0}}}, {"quantity": "the peak of the total cross section for ionisation by electrons, in Å²", "methods_and_checks": ["The binary-encounter-Bethe (BEB) model, on PySCF's Hartree–Fock orbitals with its threshold moved to DFT's ionisation energy, or on G₀W₀'s levels from ωB97X-D3(BJ). Both have core potentials beyond Ne. On 1 measured peak cross section of a transition metal's compound, BEB on Hartree–Fock's levels is off by 0.30 Å² (2.0%), but that is too few to judge."], "members": [{"member": "Mo(O)H (X = H)", "BEB on Hartree–Fock's levels": 6.56, "BEB on G₀W₀'s levels": 7.6}, {"member": "Mo(O)Me (X = Me)", "BEB on Hartree–Fock's levels": 9.12, "BEB on G₀W₀'s levels": 10.6}, {"member": "Mo(O)Et (X = Et)", "BEB on Hartree–Fock's levels": 11.6, "BEB on G₀W₀'s levels": 13.5}, {"member": "MoOF (X = F)", "BEB on Hartree–Fock's levels": 6.47, "BEB on G₀W₀'s levels": 7.71}, {"member": "MoOCl (X = Cl)", "BEB on Hartree–Fock's levels": 8.7, "BEB on G₀W₀'s levels": 10.0}, {"member": "MoOBr (X = Br)", "BEB on Hartree–Fock's levels": 9.54, "BEB on G₀W₀'s levels": 10.9}, {"member": "MoO(NH2) (X = NH2, amido)", "BEB on Hartree–Fock's levels": 8.53, "BEB on G₀W₀'s levels": 10.1}, {"member": "MoO(NMe2) (X = NMe2, dimethylamido)", "BEB on Hartree–Fock's levels": 13.4, "BEB on G₀W₀'s levels": 15.8}, {"member": "MoO(OH) (X = OH, hydroxo)", "BEB on Hartree–Fock's levels": 7.59, "BEB on G₀W₀'s levels": 9.04}, {"member": "MoO(OMe) (X = OMe, methoxo)", "BEB on Hartree–Fock's levels": 10.0, "BEB on G₀W₀'s levels": 11.8}, {"member": "MoO(OEt) (X = OEt, ethoxo)", "BEB on Hartree–Fock's levels": 12.4, "BEB on G₀W₀'s levels": 14.5}, {"member": "MoO(acac) (X = acac, acetylacetonato)", "note": "The quartet of MoO(acac) lies too close to its doublet to be sure of its spin.", "BEB on Hartree–Fock's levels": 19.5, "BEB on G₀W₀'s levels": 23.5}, {"member": "MoO(Me-amd) (X = Me-amd, N,N'-dimethylacetamidinato)", "BEB on Hartree–Fock's levels": 19.3, "BEB on G₀W₀'s levels": 22.9}], "agreement": {"BEB on G₀W₀'s levels against BEB on Hartree–Fock's levels": {"on_each_member's_sign": {"agree": 13, "disagree": 0}, "on_each_pair's_order": {"agree": 76, "disagree": 2}, "mean_difference": 1.94, "mean_absolute_difference_as_percent_of_the_mean_size": 17.7, "mean_absolute_difference_in_changes_between_members_as_percent_of_their_mean_size": 20.4}}}, {"quantity": "the mean static electronic polarisability, in Å³", "methods_and_checks": ["ωB97M-V without its VV10 term, in PySCF, with all electrons in x2c-TZVPPall and diffuse functions. The polarisability is the electronic part alone, from the dipole in small static fields. The check that follows covers only the members that are marked as within it. On 16 measured polarisabilities (of hydrides, halides, three metallocenes and OsO4), ωB97M-V is off by a mean of 0.31 Å³ (3.6%), which passes the limit of 6% that was set beforehand, as do its trends."], "members": [{"member": "Mo(O)H (X = H)", "ωB97M-V": 8.62}, {"member": "Mo(O)Me (X = Me)", "ωB97M-V": 10.2}, {"member": "Mo(O)Et (X = Et)", "ωB97M-V": 11.5}, {"member": "MoOF (X = F)", "ωB97M-V": 7.14}, {"member": "MoOCl (X = Cl)", "ωB97M-V": 9.24}, {"member": "MoOBr (X = Br)", "ωB97M-V": 10.4}, {"member": "MoO(NH2) (X = NH2, amido)", "ωB97M-V": 9.18}, {"member": "MoO(NMe2) (X = NMe2, dimethylamido)", "ωB97M-V": 13.2}, {"member": "MoO(OH) (X = OH, hydroxo)", "ωB97M-V": 8.01}, {"member": "MoO(OMe) (X = OMe, methoxo)", "ωB97M-V": 10.3}, {"member": "MoO(OEt) (X = OEt, ethoxo)", "ωB97M-V": 12.0}, {"member": "MoO(acac) (X = acac, acetylacetonato)", "note": "The quartet of MoO(acac) lies too close to its doublet to be sure of its spin.", "ωB97M-V": 17.9}, {"member": "MoO(Me-amd) (X = Me-amd, N,N'-dimethylacetamidinato)", "ωB97M-V": 17.0}]}]}